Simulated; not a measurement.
{"formula": "Cs2NaFeCl6", "space_group": "Fm-3m", "property": "the electronic and static permittivities, Born charges and optical vibrations at Γ", "method": {"name": "the dielectric response, starting from the crystal as relaxed in PBE0", "program": "our DFT code", "run_in": "PBE0", "as_run": ["Our DFT code calculated the response to a field and the vibrations at Γ by perturbation theory in PBE0, for the relaxed crystal, in its magnetic order and averaged over that order's domains. The force constants come from a coarser k-mesh than usual, on which soft polar vibrations come out too soft."], "by_quantity": ["birefringence: PBE0, of the electrons alone, at long wavelengths; in size", "refractive index: PBE0, of the electrons alone, at long wavelengths"], "in_general": "Perturbation theory gives the electronic permittivity and, except in most magnets, the Born charges. Where it can't take the ground state's functional, another stands in. Harmonic vibrations give the ions' part. Against measurements, r²SCAN's electronic permittivity was typically 5% off (HSE06's 2%), at worst 31% high or 66% low, and the top frequency 3%. Across 120 crystals, r²SCAN's static permittivity was typically 4% off below 20, and 21% above. Our DFT code gives the electrons' response and force constants. A repeat uses VASP. Our own scripts take slopes where runs give only forces or Berry phases, impose symmetry and sum rules, find the modes, and apply Gonze and Lee's formulas."}, "caution": "Some of these results are doubtful; see the notes after them.", "values": {"electronic_permittivity": 2.91, "static_permittivity": 8.8, "refractive_index": 1.706, "birefringence": 0, "lowest_optical_vibration_at_Γ_in_cm⁻¹": 48, "highest_vibration_at_Γ_without_the_longitudinal_shift_in_cm⁻¹": 288, "highest_vibration_at_Γ_with_the_longitudinal_shift_in_cm⁻¹": 293}, "structure": {"cell": {"a": 10.438}, "sites": [["Cs", "8c", 0.25, 0.25, 0.25], ["Na", "4a", 0, 0, 0], ["Fe", "4b", 0.5, 0.5, 0.5], ["Cl", "24e", 0.2701, 0, 0]], "relaxed_in": "PBE0", "starting_structure": "a measured one from the Crystallography Open Database"}, "notes_on_the_results": {"notes": ["Our DFT code calculated the response to a field and the vibrations at Γ by perturbation theory in PBE0, for the relaxed crystal, in its magnetic order and averaged over that order's domains. The force constants come from a coarser k-mesh than usual, on which soft polar vibrations come out too soft.", "Electronic permittivity ε∞, with the ions held: 2.91. Well below the gap and above the vibrations, the mean gives a refractive index of 1.706.", "Born charges in e, as means over directions: Cs +1.32, Na +1.44, Fe +3.20, Cl −1.21 (principal values −2.01, −0.81 and −0.81).", "Static permittivity, with the ions free and the cell held: 8.83. Of the 5.92 that the ions add to the mean, 2.94 comes from the vibration at 119 cm⁻¹ (kinetic energy 69% Na and 26% Cl), 2.06 from that at 61 cm⁻¹ (52% Cs, 33% Cl and 11% Fe) and 0.91 from that at 247 cm⁻¹ (53% Cl and 46% Fe). The polar vibrations' mean frequency, weighted by what each adds and taken over inverse squares, is 88 cm⁻¹.", "Optical vibrations at Γ, without the longitudinal shift, in cm⁻¹: 48 (×3), 49 (×3), 61* (×3), 104 (×3), 119* (×3), 155 (×3), 169 (×2), 182* (×3), 247* (×3), 288. Those marked * are infrared-active. The lowest one's kinetic energy is 100% Cs, and the highest one's 100% Cl. With the field that a long polar wave brings, the highest frequency in any direction is 293 cm⁻¹, and that vibration's kinetic energy is 52% Cl and 46% Fe."]}, "run_times": {"this_calculation": ["Our DFT code, PBE0 DFPT Γ-point phonons with their ground state (20 atoms, 8 k-points, spin-polarised): 28 min on 32 vCPUs (AMD EPYC).", "Our DFT code, PBE0 single point (20 atoms, 8 k-points, spin-polarised): 72 s on 16 vCPUs (Intel Xeon).", "Our DFT code, PBE0 DFPT permittivity and Born charges with their ground state (20 atoms, 8 k-points, spin-polarised): 6.1 min on 32 vCPUs (AMD EPYC).", "Together these used 19 vCPU-hours."]}}